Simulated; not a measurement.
{"formula": "AgInP2O7", "space_group": "P2_1/c", "property": "relaxed structure and formation energy", "method": {"name": "r²SCAN", "program": "dft", "known_error": "On oxides and halides in our tests, it missed measured formation enthalpies by 0.07 eV per atom and volumes by 1% on average. Its competing phases and elements may have used any of our builds. Put on one zero, their energies agreed within 0.13 meV per atom in nine of ten, but about one magnetic run in fifty ended in another state."}, "notes": ["A learned potential took the relaxation's first steps, and DFT finished it. No distortion of lower symmetry was looked for, except any that an order of spins or orbitals brings, so the crystal may be unstable against one.", "The hull is built from a list of measured and predicted phases of these elements, in the same method. Most of those were relaxed by a learned potential and then loosely by DFT, which in a few left the potential's cell as it was.", "In our tests the cohesive energies of 22 transition metals missed by 0.4 eV per atom on average, and a compound carries its elements' errors in proportion.", "A label such as P1 counts that element's sites, in the structure's order.", "Our list of phases has no other structure of this formula, so none was compared.", "r²SCAN puts Cu's and Ag's filled d levels too high, so such a compound's gap is typically 0.8 to 1.5 eV too narrow, and can close."], "values": {"formation_energy_eV_per_atom": -2.042, "energy_above_hull_meV_per_atom": 0, "cohesive_energy_eV_per_atom": 4.94, "band_gap_eV": 3.13, "gap_is_direct": true, "least_direct_gap_eV": 3.13, "density_g_per_cm3": 4.62, "volume_Å3_per_atom": 12.95, "magnetic_order": "none", "dimensions_of_bonding": 3, "is_polar": false, "nearest_neighbours_Å": {"P–O": 1.5, "In–O": 2.09, "Ag–O": 2.36}, "neighbours": {"Ag": "6 O at 2.36 to 2.82 Å [1 more O at 3.01 Å]", "In": "6 O at 2.09 to 2.18 Å [InO₆ octahedron, angles 82 to 99°]", "P1 and P2": "4 O at 1.50 to 1.61 Å", "O1, O2 and O4": "1 P at 1.51 to 1.53 Å, 1 In at 2.12 to 2.16 Å (P–O–In 126 to 145°) and 1 Ag at 2.45 to 2.72 Å", "O3": "1 P at 1.52 Å, 1 In at 2.15 Å (P–O–In 128°) and 1 Ag at 2.82 Å", "O5": "1 P at 1.50 Å and 1 In at 2.09 Å (P–O–In 154°)", "O6": "2 P at 1.61 Å (136° apart) and 1 Ag at 2.80 Å", "O7": "1 P at 1.54 Å, 1 In at 2.18 Å and 1 Ag at 2.36 Å"}, "shortest_distances_of_other_pairs_Å": {"Ag–In": 3.65, "Ag–Ag": 3.86}, "lowest_mixture_of_other_formulas": [{"formula": "InP3O9", "space_group": "Cc", "share_of_atoms": 0.394, "formation_energy_eV_per_atom": -2.269, "structure_is_from": "the Materials Project"}, {"formula": "InPO4", "space_group": "Cmcm", "share_of_atoms": 0.364, "formation_energy_eV_per_atom": -2.253, "structure_is_from": "the Materials Project"}, {"formula": "Ag3PO4", "space_group": "C2/c", "share_of_atoms": 0.242, "formation_energy_eV_per_atom": -1.234, "structure_is_by_analogy": true}], "energy_above_that_mixture_meV_per_atom": -30}, "measured": ["Measured at an unlisted temperature: a = 7.487 Å, b = 8.262 Å, c = 9.838 Å and β = 112.04° (Zouihri et al., Acta Crystallographica E, 2010; COD 2228656). The relaxed volume is 1.0% larger. In the measured cell, the relaxed fractional coordinates put every atom within 0.09 Å of its measured place.", "Measured: density 4.67 g/cm³ (monoclinic, single crystal, calculated from X-ray cell).", "Measured: volume 12.82 Å³/atom (296 K, diffraction)."], "structure": {"cell": {"a": 7.504, "b": 8.302, "c": 9.859, "beta": 111.93}, "sites": [["Ag", "4e", 0.2021, 0.0293, 0.1895], ["In", "4e", 0.2453, 0.0041, 0.7461], ["P", "4e", 0.1769, 0.7114, 0.9484], ["P", "4e", 0.4216, 0.2476, 0.0376], ["O", "4e", 0.0439, 0.5889, 0.8465], ["O", "4e", 0.1347, 0.6145, 0.3939], ["O", "4e", 0.1941, 0.7032, 0.1065], ["O", "4e", 0.3251, 0.2156, 0.8751], ["O", "4e", 0.309, 0.1334, 0.5877], ["O", "4e", 0.3785, 0.6627, 0.9368], ["O", "4e", 0.471, 0.0936, 0.1305]], "relaxed_in": "r²SCAN", "before_relaxation": {"source": "a measured one from the Crystallography Open Database", "space_group": "P2_1/c", "cell": {"a": 7.487, "b": 8.262, "c": 9.838, "beta": 112.04}, "sites": [["Ag", "4e", 0.2091, 0.027, 0.1952], ["In", "4e", 0.2424, 0.0046, 0.7476], ["P", "4e", 0.1759, 0.7127, 0.9517], ["P", "4e", 0.4231, 0.2476, 0.0392], ["O", "4e", 0.0443, 0.5883, 0.8506], ["O", "4e", 0.1323, 0.6135, 0.3956], ["O", "4e", 0.1917, 0.7044, 0.1098], ["O", "4e", 0.3164, 0.2162, 0.8776], ["O", "4e", 0.319, 0.1321, 0.5954], ["O", "4e", 0.3787, 0.664, 0.9424], ["O", "4e", 0.4753, 0.0926, 0.1306]]}}, "notes_on_the_results": {"notes": ["Through its 6 O, Ag shares edges with 1 In and 1 P, and corners with 3 In and 5 P. Through its 6 O, In shares an edge with 1 Ag, and corners with 3 Ag and 6 P. Through its 4 O, P1 shares an edge with 1 Ag, and corners with 2 Ag, 3 In and 1 P (P–O–P 136°). Through its 4 O, P2 shares corners with 3 Ag, 3 In and 1 P (P–O–P 136°).", "The formation energy is relative to fcc Ag, tetragonal In, black P (measured enthalpies usually start from red P or else from white P, which lies higher) and O₂ molecules.", "The Ag₃PO₄ in the mixture lies 12 meV per atom below a measured form, which is in space group P-43n (COD 1007043).", "The relaxed crystal is itself among the listed phases, one from the Materials Project, and the Materials Project or the COD lists a sample in its space group.", "No moments survive from a start with parallel spins.", "The band gap is direct, at Γ."]}, "run_times": {"relaxation_and_ground_state": ["The learned potential PET-MAD, first guess at the structure, which DFT may not use (44 atoms): 17 s on 4 vCPUs (AMD EPYC).", "r²SCAN single point, 2 runs (44 atoms): 18 s (3×3×3 k-mesh, spin-polarised) and 21 s (72 k-points) on 16 vCPUs (AMD EPYC).", "r²SCAN relaxation (44 atoms, 3×3×3 k-mesh, 8 steps): 25 s on 16 vCPUs (AMD EPYC).", "r²SCAN single point with band energies, 2 runs (44 atoms, 20 k-points): 9 s (bands at 7 k-points) and 38 s (bands at 87 k-points) on 16 vCPUs (AMD EPYC).", "Together these used 31 vCPU-minutes."]}}